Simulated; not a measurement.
{"formula": "BaGeO3", "space_group": "C2/c", "property": "point defect", "of": {"defect": "La on Ba's site", "site": ["Ba", "8f", 0.0869, 0.2404, 0.4993]}, "method": {"name": "HSE06 supercell at one k-point, with the atoms held where r²SCAN left them after a search in PBEsol, and corrected for its size", "program": "VASP 6.6.1, with our DFT code for the band gap and the permittivities, and pydefect 0.10.1 for the correction"}, "notes": ["Charges from +1 to −1 were calculated, in a supercell of 90 atoms whose images lie 11.7 Å apart. There, at one mean-value k-point, away from Γ, VASP relaxed twelve defect structures with PBEsol, and then, with r²SCAN, the best at each charge that the defect held. A relaxation stops, often at its first step in the second functional, once it is predicted to gain under 4 meV more in the first or 8 meV in the second, and that gain is counted. One that runs out of steps may have up to 50 meV left. The size correction (after Kumagai and Oba) uses a static permittivity of 7.2 to 8.8 by axis. Of two sites it is on the one that is lowest at a charge of +1, by 0.01 eV in PBEsol. Its other charges were started only there, and on another site its levels may differ.", "This La has its usual valence at a charge of +1, so at −1 the last electrons may be trapped on the host's atoms beside it. Only the nearest neighbours are listed, so longer bonds may be left out.", "The remaining notes are on the crystal's structure and ground state.", "The gap in r²SCAN is typically 20 to 30% too narrow, by our tests."], "caution": "Some of these results are doubtful; see the notes after them.", "values": {"host_band_gap_eV": 5.42, "stable_charges": null, "transition_levels": [{"charges": "+1/-1", "above_valence_band_eV": null, "below_conduction_band_eV": null}]}, "structure": {"cell": {"a": 13.221, "b": 7.651, "c": 11.681, "beta": 111.69}, "sites": [["Ba", "4c", 0.25, 0.25, 0], ["Ba", "8f", 0.0869, 0.2404, 0.4993], ["Ge", "4e", 0, 0.8319, 0.25], ["Ge", "8f", 0.1243, 0.4577, 0.2468], ["O", "4e", 0, 0.3635, 0.25], ["O", "8f", 0.0479, 0.069, 0.8919], ["O", "8f", 0.1093, 0.3078, 0.7484], ["O", "8f", 0.1253, 0.409, 0.1037], ["O", "8f", 0.2212, 0.4085, 0.3885]], "relaxed_in": "r²SCAN", "starting_structure": "a calculated one from the Alexandria database"}, "ground_state": {"method": "r²SCAN", "program": "our DFT code", "energy_above_hull_meV_per_atom": 0, "magnetic_order": "none"}, "notes_on_the_results": {"notes": ["VASP then ran HSE06 on three of the defect's structures and on the perfect cell, with the atoms held. Those are the states that were stable in r²SCAN or might become so, with any other spin that lay lowest in PBEsol but that neither of the two could hold, and the hybrid hasn't tested any other charge. The valence-band top is the perfect cell's highest level, moved by r²SCAN's step from its k-point to the true top, and the gap of 5.4 eV is HSE06's by our DFT code.", "As the Fermi level rises through the gap, the defect's charge seems to go from +1 to −1. (+1/−1) isn't settled: at a charge of 0, the study in r²SCAN, with self-interaction taken out, traps its electron, and the hybrid binds it less than that study does, and by under 0.6 eV if at all, on a structure from that study. Whatever that state's energy, the charges +1 and −1 cross 4.63 eV above the valence-band top and 0.79 eV below the conduction-band bottom, so the donor level is at least that deep. The charge of −1 may not be stable at all, since the state at a charge of 0 may lie lower.", "Counting from the valence-band top, the study from r²SCAN's energies, in the same gap, has (+1/0) at 4.29 eV; (0/−1) unsettled at 4.72 eV. That study's energy at a charge of 0 isn't plain r²SCAN's, whose self-interaction tends to spread a carrier. The trapped electron's energy is taken from its orbital, as calculated in the same structure without that carrier. Not all of that study's levels are settled.", "At a charge of +1, it has 8 O at 2.43 to 2.76 Å, where Ba had 8 O at 2.64 to 2.91 Å. At a charge of −1, it has 8 O at 2.12 to 2.86 Å, where Ba had 8 O at 2.64 to 2.91 Å, and one O atom has moved 1.2 Å off its site.", "With self-interaction taken out, the study in r²SCAN traps an electron 1.13 eV from the conduction-band bottom, at a charge of 0. Methods can differ by half an eV or more on such a carrier, even on one structure.", "Where La has a partly filled d or f shell, its levels are less sure, since its structures and spins come from semilocal functionals, and a hybrid too can misplace such a shell. At a charge of −1 the extra electrons spread widely from each of the search's usual starting structures that settled in PBEsol, whose conduction band lies too low. So four distorted starting structures were relaxed again at a k-point where that band lies 0.49 eV higher. The lowest structure that kept those electrons localised was relaxed in r²SCAN at the usual k-point, and kept them there too.", "These further numbers aren't settled. A state at a charge of 0 isn't counted, since a carrier is bound less than in r²SCAN with its self-interaction taken out. If it is counted, then by HSE06's own states, at +1, 0 and −1, the metastable (+1/0) lies 0.35 eV below the conduction-band bottom.", "HSE06 often makes so wide a gap too narrow, by a few tenths of an eV or, in the widest, by over 2 eV, so levels may lie further from one edge or both than is given, and one just inside the true gap may be missed."], "on_the_method": {"known_error": "Twenty donors' levels were 0.13 eV from measured ones on average, but the eight deeper than 0.1 eV were 0.3 off and the worst 1.2."}}, "run_times": {"this_property": ["Our DFT code, r²SCAN single point (30 atoms, 18 k-points): 13 s on 4 vCPUs (AMD EPYC).", "Our DFT code, HSE06 single point with band energies (30 atoms, 15 k-points, bands at 1 k-point): 3.1 min on 16 vCPUs (AMD EPYC).", "Our DFT code, r²SCAN single point with band energies (30 atoms, 42 k-points, bands at 4 k-points): 9 s on 16 vCPUs (AMD EPYC).", "Our DFT code, r²SCAN DFPT Γ-point phonons, permittivity and Born charges with their ground state (30 atoms, 18 k-points, further k-points of its own for the field's response): 1.8 min on 16 vCPUs (AMD EPYC).", "pydefect, finite-size charge corrections, 22 runs: 2 to 4 s each on 4 vCPUs (AMD EPYC), summing to 59 s.", "Its runs, timed or not, include those on the perfect crystal, and the semilocal search for the defect's structures."]}}